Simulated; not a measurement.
{"formula": "CsCeZn2Br8", "space_group": "R-3", "property": "magnetic ground state among collinear orders", "method": {"name": "r²SCAN+U (U = 1 eV on Ce)", "program": "dft", "known_error": "On oxides and halides of Ce and uranium we have tested it on only two measured magnets, which are too few to give its error."}, "notes": ["The moments are spins alone, and a site's is that within a sphere whose radius is about 0.4 of its atom's shortest bond.", "The electrons with a U may settle in several states, and this is the lowest that a search found in this cell. The moment on Ce is the spin alone, without the orbital moment, which opposes the spin and is usually larger.", "In our tests on UO₂, CeO₂ and CeF₃, the gap in r²SCAN+U was about 1 to 3 eV too narrow (against the measured gaps in Chen and Kaltsoyannis, J. Phys. Chem. C 126, 11426, 2022; Lukens et al., Chemical Science, 2023; and Itoh et al., Journal of Luminescence, 2009)."], "caution": "Some of these results are doubtful; see the notes after them.", "values": {"magnetic_order": "ferromagnetic", "kind_of_order_is_decided_in_this_method": false, "net_moment_μB_per_formula_unit": 1.0, "magnetisation_T": 0.028, "site_moments_μB": {"Ce": 1.01}}, "structure": {"cell": {"a": 6.902, "c": 30.203}, "sites": [["Cs", "3a", 0, 0, 0], ["Ce", "3b", 0, 0, 0.5], ["Zn", "6c", 0, 0, 0.2526], ["Br", "6c", 0, 0, 0.3295], ["Br", "18f", 0.0049, 0.3479, 0.5566]], "relaxed_in": "r²SCAN+U (U = 1 eV on Ce)", "starting_structure": "a calculated one from the Alexandria database"}, "ground_state": {"method": "r²SCAN+U", "program": "dft", "energy_above_hull_meV_per_atom": 37}, "notes_on_the_results": {"notes": ["The lowest orders that were compared lie within 1 meV per magnetic atom of each other, so in this method the crystal would order only below about 10 K, if at all, unless other pairs of spins couple more strongly.", "The magnetic order is undecided, since the lowest states are too close to rank with confidence. One of them has opposed spins and no net moment, and the values are for another.", "This is the lowest state found from five collinear starts. With the full k-points, and relaxed only where that promised a gain, the best other state, in which the share of Ce–Ce pairs that are opposed is 2/3 at 6.90 Å and 2/3 at 10.83 Å, lies within 0.1 meV per Ce of it."]}}